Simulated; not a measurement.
{"formula": "TbCu4Au", "space_group": "F-43m", "property": "surface energy and work function", "of": {"face": "(1 0 0)", "terminations": ["Tb, with 2 Cu at 0.88 Å beneath it as cut", "2 Cu, with Au at 0.89 Å beneath it as cut"]}, "method": {"name": "r²SCAN on a slab", "program": "our DFT code", "known_error": "In our r²SCAN tests, work functions were 0.2 eV too low on average and up to 0.7 (37 faces of 16 crystals), and five elements' mean surface energies within 21% of measurement; compounds' are untested."}, "notes": ["The surface stress is rough: in our test on one face of a metal, it went from 0.8 to 1.9 N/m with the mesh and the thickness.", "The cut breaks 24.0 Tb–Cu (2.93 Å), 16.0 Cu–Au (2.93 Å), 16.0 Cu–Cu (2.48 Å) and 8.0 Tb–Au (3.06 Å) bonds per nm², for the two new faces together.", "The slab's two sides differ, so its energy and stress are their means, and any pair of numbers is in the order of the terminations.", "The slab is bare and stoichiometric. A learned potential (PET-OMat) chose its cut and starting positions, from which r²SCAN relaxed it, with its middle held. A reconstruction may have been missed, and no other thickness was tried.", "The values leave out spin–orbit coupling.", "The remaining notes are on the crystal's structure and ground state.", "Tb is calculated as trivalent, with its 4f electrons held in the core, so their moment and levels are left out. Its PAW file is pslibrary's, regenerated with an added f projector that was set by agreement with VASP.", "The ground state's values with spin–orbit coupling are our DFT code's without it, plus the changes that VASP finds in r²SCAN, since our DFT code can't add it with our PAW files that hold 4f electrons in the core."], "values": {"mean_surface_energy_J_per_m2": 1.63, "work_function_eV": [2.71, 4.2], "mean_tensile_surface_stress_averaged_over_directions_N_per_m": 1.7, "outer_atoms_move_out_from_slab_middle_A": [{"Tb": -0.12}, {"Cu": -0.14}]}, "structure": {"cell": {"a": 7.065}, "sites": [["Tb", "4a", 0, 0, 0], ["Cu", "16e", 0.624, 0.624, 0.624], ["Au", "4c", 0.25, 0.25, 0.25]], "relaxed_in": "r²SCAN", "starting_structure": "a calculated one from the Materials Project", "slab": {"atoms": 24, "thickness_A": 14.1, "surface_cell": {"a": 5.0, "b": 5.0, "gamma": 90.0}}}, "ground_state": {"method": "r²SCAN", "program": "our DFT code", "energy_above_hull_meV_per_atom": 0, "magnetic_order_without_4f_moments": "none"}, "notes_on_the_results": {"notes": ["Another cut of this face gives 1.57 J/m², as the mean of its two sides.", "Another cut of this face gives 1.54 J/m²."]}, "run_times": {"this_property": ["The learned potential PET-OMat, first guess at the structure, which DFT may not use (6 atoms): 9 s on 4 vCPUs (AMD EPYC).", "The learned potential PET-OMat, screening and relaxations of candidate slabs, 3 runs (at most 112 atoms): from 52 s (1 face) to 3.9 min (7 faces) on 16 vCPUs, summing to 5.8 min.", "Our DFT code, r²SCAN relaxation in a fixed cell, 7 runs (cell with vacuum): from 27 s (24 atoms, 64 k-points, 4 steps) to 1.9 min (48 atoms, 32 k-points, 4 steps) on 16 vCPUs (AMD EPYC), summing to 6.7 min.", "Our DFT code, r²SCAN single point, 9 runs: from 31 s (24 atoms, 121 k-points, cell with vacuum) to 92 s (48 atoms, 66 k-points, cell with vacuum) on 16 vCPUs (AMD EPYC), summing to 8.9 min.", "Our DFT code, r²SCAN single point, 3 runs (6 atoms): from 75 s (1,936 k-points) to 3.1 min (2,288 k-points) on 4 vCPUs (AMD EPYC), summing to 6.0 min.", "Together these used 6.1 vCPU-hours.", "These runs were for 7 cuts of its faces together."]}}